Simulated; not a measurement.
{"formula": "Sr2Ca2Bi2O", "space_group": "I4/mmm", "property": "Seebeck coefficient against doping and temperature", "of": {"carriers": "holes"}, "method": {"name": "Boltzmann equation at a constant relaxation time, on HSE06's bands with spin–orbit coupling, as our own script fitted them to its levels and r²SCAN's", "program": "The DFT code and BoltzTraP2 26.3.1", "known_error": "In our tests on 16 doped crystals with gaps under 1 eV in r²SCAN, it missed 66 measured coefficients by 20 μV/K in the median, and nine in ten by under 70. Our checks add no k-points between the lines that a note describes, so a value can occasionally be off by several times what they show, above all where many bands cross near an edge, as in a supercell."}, "notes": ["Each mass is that of one parabolic band with as many holes and the same conductivity or Seebeck coefficient. Those are of the holes alone, and count the undoped crystal's own among them.", "The values without an axis are for grains of all orientations side by side.", "While one sign of carrier conducts, the coefficient depends on how the relaxation time changes with energy, and not on its length. The second set of values has scattering in proportion to the density of states, which in doped crystals missed measurements by more, nearly always falling short, and sometimes had the wrong sign.", "Doping only moves the Fermi level in the static crystal's bands, which is crude at 10²¹ per cm³. Phonon drag and polarons are left out, and whether the crystal can be so doped or so heated isn't calculated.", "The remaining notes are on the crystal's structure and ground state.", "Without spin–orbit coupling, the gap in r²SCAN+rVV10 of a compound of Pb, Bi or Po can be far wider than the real one, as it is in PbTe and Bi₂Te₃.", "With spin–orbit coupling a gap in r²SCAN+rVV10 is usually too narrow, so it needn't be nearer the real one than the gap without."], "caution": "Some of these results are doubtful; see the notes after them.", "structure": {"cell": {"a": 4.817, "c": 17.079}, "sites": [["Sr", "4e", 0, 0, 0.1641], ["Ca", "4c", 0, 0.5, 0], ["Bi", "4e", 0, 0, 0.3653], ["O", "2a", 0, 0, 0]], "relaxed_in": "r²SCAN+rVV10", "starting_structure": "a calculated one, made by putting other elements into a structure from the Materials Project or the Crystallography Open Database and relaxing it with the learned potential PET-OMat"}, "values": {"net_doping_per_cm3": [1e+18, 1e+19, 1e+20, 1e+21], "seebeck_coefficient_microvolt_per_K": {"300 K": [354, 180, 71, null], "600 K": [476, 285, 124, null], "900 K": [469, 342, 163, null]}, "seebeck_coefficient_with_scattering_by_density_of_states_microvolt_per_K": {"300 K": [279, 106, 39, null], "600 K": [389, 201, 71, null], "900 K": [347, 263, 102, null]}, "seebeck_coefficient_by_axis_microvolt_per_K": {"a": {"300 K": [352, 177, 69, null], "600 K": [471, 280, 120, null], "900 K": [464, 338, 160, null]}, "c": {"300 K": [398, 230, 94, null], "600 K": [533, 338, 154, null], "900 K": [521, 385, 192, null]}}, "conductivity_over_relaxation_time_1e18_per_ohm_m_s": {"300 K": [0.12, 1.1, 8.9, null], "600 K": [0.098, 0.95, 8.3, null], "900 K": [0.094, 0.84, 7.6, null]}, "conductivity_over_relaxation_time_by_axis_1e18_per_ohm_m_s": {"a": {"300 K": [0.17, 1.5, 12, null], "600 K": [0.14, 1.3, 11, null], "900 K": [0.13, 1.1, 10, null]}, "c": {"300 K": [0.017, 0.18, 2.6, null], "600 K": [0.022, 0.23, 2.7, null], "900 K": [0.027, 0.25, 2.6, null]}}, "undoped_seebeck_coefficient_microvolt_per_K": {"600 K": -43, "900 K": -24}, "undoped_seebeck_coefficient_with_scattering_by_density_of_states_microvolt_per_K": {"600 K": -247, "900 K": -192}, "undoped_seebeck_coefficient_by_axis_microvolt_per_K": {"a": {"600 K": -43, "900 K": -30}, "c": {"600 K": -41, "900 K": 50}}, "undoped_conductivity_over_relaxation_time_1e18_per_ohm_m_s": {"600 K": 0.002, "900 K": 0.042}, "undoped_conductivity_over_relaxation_time_by_axis_1e18_per_ohm_m_s": {"a": {"600 K": 0.0028, "900 K": 0.058}, "c": {"600 K": 0.00045, "900 K": 0.011}}, "undoped_carriers_of_each_sign_per_cm3": {"600 K": 9300000000000000.0, "900 K": 2.2e+17}, "fermi_level_below_the_valence_band_top_eV": {"300 K": [-0.04, 0.04, 0.17, null], "600 K": [-0.15, -0.02, 0.15, null], "900 K": [-0.28, -0.1, 0.12, null]}, "conductivity_mass_in_electron_masses": {"300 K": [0.24, 0.26, 0.32, null], "600 K": [0.29, 0.3, 0.34, null], "900 K": [0.33, 0.33, 0.37, null]}, "seebeck_mass_in_electron_masses": {"300 K": [0.34, 0.37, 0.53, null], "600 K": [0.44, 0.45, 0.5, null], "900 K": [0.47, 0.48, 0.5, null]}, "highest_power_factor_over_relaxation_time_1e10_W_per_m_K2_s": {"300 K": 4.9, "600 K": 13, "900 K": 20}, "doping_at_that_power_factor_per_cm3": {"300 K": 6e+19, "600 K": 8e+19, "900 K": 1e+20}, "seebeck_coefficient_at_that_power_factor_microvolt_per_K": {"300 K": 93, "600 K": 140, "900 K": 158}, "with_a_coefficient_of_at_least_100_microvolt_per_K": {"highest_power_factor_over_relaxation_time_1e10_W_per_m_K2_s": {"300 K": 4.9}, "doping_at_that_power_factor_per_cm3": {"300 K": 5e+19}, "seebeck_coefficient_at_that_power_factor_microvolt_per_K": {"300 K": 101}}, "gap_of_these_bands_eV": 0.75}, "ground_state": {"method": "r²SCAN+rVV10", "program": "dft", "energy_above_hull_meV_per_atom": 0, "magnetic_order": "none"}, "notes_on_the_results": {"notes": ["The bands are r²SCAN's, corrected by a fit to HSE06's own levels at 51 k-points. Near the edges the fit misses a point that is left out of it by about 8 meV, on average.", "The bands have a gap of 0.75 eV, against a gap of 0.61 eV in r²SCAN with spin–orbit coupling. HSE06 was made self-consistent on a thin k-mesh, which can widen a narrow gap by about 0.05 eV.", "Within 0.3 eV of their top, the valence bands have maxima at Γ (one valley) and at Γ (one valley, 0.10 eV lower).", "The sums count the calculated bands' states within 1.2 eV of the band edges, with BoltzTraP2's limit on the Fermi function's argument (fd._FD_XMAX) set to 60. For the second set, our script finds the mean squared velocity at each energy in bins of 0.005 meV, on up to eight randomly shifted k-meshes.", "BoltzTraP2 interpolated the bands from 232 k-points that symmetry leaves distinct, and misses further points near the edges by about 1 meV. The crystal's lattice planes lie up to 8.5 Å apart, so each k-point near a band edge was put on a line of 12 across the zone, at right angles to those planes. As a check, the sums were repeated with lines of half as many, and with a Fourier series that is smoother from one line to the next, each time with other random shifts. That changes the given tables of Seebeck coefficients and conductivities by 5% or less, with a coefficient's size taken as at least 86 μV/K and at most 500.", "The undoped crystal's own electrons and holes change the coefficient by 10 μV/K or more up to 10¹⁸ per cm³ at 900 K, and the second set's often at heavier doping and lower temperature too. Those values hang on the gap, and on giving electrons and holes the same relaxation time.", "The undoped values hang on the gap, and the coefficient above all on the assumption that electrons and holes have the same relaxation time. At 600 K they hold only for a perfect crystal, since a real one's defects can outnumber so few carriers. At 300 K so few carriers cross the gap that they aren't given.", "A null Seebeck coefficient at one doping is where the Fermi level would lie over 0.5 eV beyond the gap, which wasn't calculated.", "The highest power factor is sought among the dopings of 10¹⁷ to 10²¹ per cm³ that give the coefficient the carriers' own sign, and leave the Fermi level within 0.5 eV of the gap. At 300 K its coefficient is under 100 μV/K in size, so the carriers' own conduction of heat would leave a poor thermoelectric."]}, "run_times": {"this_property": ["r²SCAN single point, 2 runs (7 atoms): 5 s (75 k-points) and 7 s (243 k-points) on 4 vCPUs (AMD EPYC).", "r²SCAN single point with band energies, 2 runs (7 atoms, 75 k-points): 5 s (bands at 6 k-points) and 10 s (bands at 39 k-points) on 4 vCPUs (AMD EPYC).", "r²SCAN+SOC single point with band energies, 4 runs (7 atoms, 75 k-points): from 10 s (bands at 30 k-points) to 17 s (bands at 39 k-points) on 16 vCPUs (AMD EPYC), summing to 49 s.", "r²SCAN+SOC single point with band energies, 3 runs (7 atoms, 75 k-points): from 15 s (bands at 6 k-points) to 17 s (bands at 8 k-points) on 4 vCPUs (AMD EPYC), summing to 48 s.", "Gaussian-process model of a hybrid's correction to the bands, 3 runs: 1 s each on 4 vCPUs (AMD EPYC), summing to 3 s.", "HSE06+SOC single point with band energies, 2 runs (7 atoms, 25 k-points, light settings): 51 s (bands at 20 k-points) and 77 s (bands at 25 k-points) on 16 vCPUs (AMD EPYC).", "r²SCAN+SOC single point with band energies (7 atoms, 75 k-points, bands at 116 k-points): 51 s on 16 vCPUs (Intel Xeon).", "BoltzTraP2, band interpolation and Boltzmann transport, 3 runs (7 atoms, 7 bands): from 13 s (232 irreducible k-points) to 19 s (200 irreducible k-points) on 4 vCPUs (AMD EPYC), summing to 51 s.", "BoltzTraP2, band interpolation and search for valleys (7 atoms, 7 bands, 122 irreducible k-points): 8 s on 4 vCPUs (AMD EPYC).", "Together these used 70 vCPU-minutes."]}}